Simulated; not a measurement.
{"series": "Wet etching by water, with 3 further water molecules: Si–H, with H or GeH₃ on the centre", "what_changes": "the number of GeH₃ groups on the centre", "about": "These values are gathered from the members' own records, and the series may have further members that aren't given here. A pair of members is compared in the methods that have both. The methods disagree on it if two put it in opposite orders, each by more than any stated margin, and it's otherwise too close to tell if one is within that margin. Signs are counted likewise. A percentage is null where the mean size is within the margin. Agreement between methods doesn't show that they're right.", "quantities": [{"quantity": "the free-energy barrier at 25 °C, in kJ/mol, as the largest rise from the separate reactants, their complex or an intermediate", "methods_and_checks": ["Each cluster is a free molecule, whose name gives the bond that breaks after a dash, or as atoms 1 and 2 of its SMILES, and one step's rate isn't a film's etch rate. The functionals' values are def2-TZVPD single points by PySCF 2.15.1, in SMD water unless another continuum is named, on B3LYP-D4's structures, which a learned potential proposed, and with B3LYP-D4's vibrations. Any CCSD(T) is Psi4 1.11's DLPNO, with MP2's correction to the basis limit and ωB97M-V's solvation. The separate reactants are the cluster alone, and the etchant with its waters, each at 1 mol/L but for water, which is pure. Every method's barrier is along the path whose top is the lowest found by ωB97M-V, though it may start from a minimum beside that path, and every method's highest free energy is on that same path, which needn't be the lowest by the other methods. These calculations missed their check against measurements. ωB97M-V's barriers are 13 kJ/mol (17%) off on average for molecules in water, and order 49 of 53 clearly different pairs rightly, but its differences are about as far off as the measured ones are large. Against films' etch rates it's 27 kJ/mol (30%) off for Si, Ge and their compounds, and 44 (54%) too low for metals' oxides. It orders only 24 of 35 clear pairs of films rightly, and wrongly makes nitride faster than silica in dilute HF, and Ge slower than Si in H₂O₂."], "members": [{"member": "SiH₃–H", "note": "Direct.", "ωB97M-V": 130.1, "PBE0-D3(BJ)": 117.8, "r²SCAN-D4": 110.5, "LC-ωPBE-D3(BJ)": 126.4, "CCSD(T)": 144.6, "ωB97M-V in C-PCM": 137.9}, {"member": "SiH₂(GeH₃)–H", "note": "Direct.", "ωB97M-V": 130.4, "PBE0-D3(BJ)": 120.0, "r²SCAN-D4": 112.2, "LC-ωPBE-D3(BJ)": 128.1, "CCSD(T)": 145.2, "ωB97M-V in C-PCM": 138.1}, {"member": "SiH(GeH₃)₂–H", "note": "Direct.", "ωB97M-V": 132.7, "PBE0-D3(BJ)": 123.1, "r²SCAN-D4": 115.0, "LC-ωPBE-D3(BJ)": 131.1, "CCSD(T)": 148.3, "ωB97M-V in C-PCM": 138.3}, {"member": "Si(GeH₃)₃–H", "note": "Associative.", "ωB97M-V": 144.3, "PBE0-D3(BJ)": 130.5, "r²SCAN-D4": 119.6, "LC-ωPBE-D3(BJ)": 145.9, "ωB97M-V in C-PCM": 151.4}], "agreement": {"margin": 4.0, "all methods": {"on_each_member's_sign": {"agree": 4, "disagree": 0}, "on_each_pair's_order": {"agree": 3, "disagree": 0, "too_close_to_tell": 3}}, "PBE0-D3(BJ) against ωB97M-V": {"on_each_member's_sign": {"agree": 4, "disagree": 0}, "on_each_pair's_order": {"agree": 3, "disagree": 0, "too_close_to_tell": 3}, "mean_difference": -11.5, "mean_absolute_difference_as_percent_of_the_mean_size": 8.6, "mean_absolute_difference_in_changes_between_members_as_percent_of_their_mean_size": 32.3}, "r²SCAN-D4 against ωB97M-V": {"on_each_member's_sign": {"agree": 4, "disagree": 0}, "on_each_pair's_order": {"agree": 3, "disagree": 0, "too_close_to_tell": 3}, "mean_difference": -20.1, "mean_absolute_difference_as_percent_of_the_mean_size": 14.9, "mean_absolute_difference_in_changes_between_members_as_percent_of_their_mean_size": 49.9}, "LC-ωPBE-D3(BJ) against ωB97M-V": {"on_each_member's_sign": {"agree": 4, "disagree": 0}, "on_each_pair's_order": {"agree": 3, "disagree": 0, "too_close_to_tell": 3}, "mean_difference": -1.5, "mean_absolute_difference_as_percent_of_the_mean_size": 1.7, "mean_absolute_difference_in_changes_between_members_as_percent_of_their_mean_size": 37.0}, "ωB97M-V in C-PCM against ωB97M-V": {"on_each_member's_sign": {"agree": 4, "disagree": 0}, "on_each_pair's_order": {"agree": 3, "disagree": 0, "too_close_to_tell": 3}, "mean_difference": 7.05, "mean_absolute_difference_as_percent_of_the_mean_size": 5.2, "mean_absolute_difference_in_changes_between_members_as_percent_of_their_mean_size": 16.0}, "CCSD(T) against ωB97M-V": {"on_each_member's_sign": {"agree": 3, "disagree": 0}, "on_each_pair's_order": {"agree": 0, "disagree": 0, "too_close_to_tell": 3}, "mean_difference": 15.0, "mean_absolute_difference_as_percent_of_the_mean_size": 11.4, "mean_absolute_difference_in_changes_between_members_as_percent_of_their_mean_size": null}}}, {"quantity": "the path's highest free energy above the separate reactants at 25 °C, in kJ/mol", "methods_and_checks": ["Each cluster is a free molecule, whose name gives the bond that breaks after a dash, or as atoms 1 and 2 of its SMILES, and one step's rate isn't a film's etch rate. The functionals' values are def2-TZVPD single points by PySCF 2.15.1, in SMD water unless another continuum is named, on B3LYP-D4's structures, which a learned potential proposed, and with B3LYP-D4's vibrations. Any CCSD(T) is Psi4 1.11's DLPNO, with MP2's correction to the basis limit and ωB97M-V's solvation. The separate reactants are the cluster alone, and the etchant with its waters, each at 1 mol/L but for water, which is pure. Every method's barrier is along the path whose top is the lowest found by ωB97M-V, though it may start from a minimum beside that path, and every method's highest free energy is on that same path, which needn't be the lowest by the other methods. These calculations missed their check against measurements. ωB97M-V's barriers are 13 kJ/mol (17%) off on average for molecules in water, and order 49 of 53 clearly different pairs rightly, but its differences are about as far off as the measured ones are large. Against films' etch rates it's 27 kJ/mol (30%) off for Si, Ge and their compounds, and 44 (54%) too low for metals' oxides. It orders only 24 of 35 clear pairs of films rightly, and wrongly makes nitride faster than silica in dilute HF, and Ge slower than Si in H₂O₂."], "members": [{"member": "SiH₃–H", "ωB97M-V": 130.1, "PBE0-D3(BJ)": 117.8, "r²SCAN-D4": 110.5, "LC-ωPBE-D3(BJ)": 126.4, "CCSD(T)": 144.6, "ωB97M-V in C-PCM": 137.9}, {"member": "SiH₂(GeH₃)–H", "ωB97M-V": 130.4, "PBE0-D3(BJ)": 120.0, "r²SCAN-D4": 112.2, "LC-ωPBE-D3(BJ)": 128.1, "CCSD(T)": 145.2, "ωB97M-V in C-PCM": 138.1}, {"member": "SiH(GeH₃)₂–H", "ωB97M-V": 132.7, "PBE0-D3(BJ)": 123.1, "r²SCAN-D4": 115.0, "LC-ωPBE-D3(BJ)": 131.1, "CCSD(T)": 148.3, "ωB97M-V in C-PCM": 138.3}, {"member": "Si(GeH₃)₃–H", "ωB97M-V": 144.3, "PBE0-D3(BJ)": 130.5, "r²SCAN-D4": 119.6, "LC-ωPBE-D3(BJ)": 145.9, "ωB97M-V in C-PCM": 151.4}], "agreement": {"margin": 4.0, "all methods": {"on_each_member's_sign": {"agree": 4, "disagree": 0}, "on_each_pair's_order": {"agree": 3, "disagree": 0, "too_close_to_tell": 3}}, "PBE0-D3(BJ) against ωB97M-V": {"on_each_member's_sign": {"agree": 4, "disagree": 0}, "on_each_pair's_order": {"agree": 3, "disagree": 0, "too_close_to_tell": 3}, "mean_difference": -11.5, "mean_absolute_difference_as_percent_of_the_mean_size": 8.6, "mean_absolute_difference_in_changes_between_members_as_percent_of_their_mean_size": 32.3}, "r²SCAN-D4 against ωB97M-V": {"on_each_member's_sign": {"agree": 4, "disagree": 0}, "on_each_pair's_order": {"agree": 3, "disagree": 0, "too_close_to_tell": 3}, "mean_difference": -20.1, "mean_absolute_difference_as_percent_of_the_mean_size": 14.9, "mean_absolute_difference_in_changes_between_members_as_percent_of_their_mean_size": 49.9}, "LC-ωPBE-D3(BJ) against ωB97M-V": {"on_each_member's_sign": {"agree": 4, "disagree": 0}, "on_each_pair's_order": {"agree": 3, "disagree": 0, "too_close_to_tell": 3}, "mean_difference": -1.5, "mean_absolute_difference_as_percent_of_the_mean_size": 1.7, "mean_absolute_difference_in_changes_between_members_as_percent_of_their_mean_size": 37.0}, "ωB97M-V in C-PCM against ωB97M-V": {"on_each_member's_sign": {"agree": 4, "disagree": 0}, "on_each_pair's_order": {"agree": 3, "disagree": 0, "too_close_to_tell": 3}, "mean_difference": 7.05, "mean_absolute_difference_as_percent_of_the_mean_size": 5.2, "mean_absolute_difference_in_changes_between_members_as_percent_of_their_mean_size": 16.0}, "CCSD(T) against ωB97M-V": {"on_each_member's_sign": {"agree": 3, "disagree": 0}, "on_each_pair's_order": {"agree": 0, "disagree": 0, "too_close_to_tell": 3}, "mean_difference": 15.0, "mean_absolute_difference_as_percent_of_the_mean_size": 11.4, "mean_absolute_difference_in_changes_between_members_as_percent_of_their_mean_size": null}}}, {"quantity": "the free energy of the whole reaction with the neutral reagent, between separate molecules with no explicit water at 25 °C, in kJ/mol", "methods_and_checks": ["Each cluster is a free molecule, whose name gives the bond that breaks after a dash, or as atoms 1 and 2 of its SMILES, and one step's rate isn't a film's etch rate. The functionals' values are def2-TZVPD single points by PySCF 2.15.1, in SMD water unless another continuum is named, on B3LYP-D4's structures, which a learned potential proposed, and with B3LYP-D4's vibrations. Any CCSD(T) is Psi4 1.11's DLPNO, with MP2's correction to the basis limit and ωB97M-V's solvation. The separate reactants are the cluster alone, and the etchant with its waters, each at 1 mol/L but for water, which is pure.", "Against eight measured equilibria, ωB97M-V's net reactions are 28 kJ/mol (109%) too favourable for the four in which HF replaces a borate's OH, and 6 (47%) off on average for the rest."], "members": [{"member": "SiH₃–H", "ωB97M-V": -55.1, "PBE0-D3(BJ)": -47.9, "r²SCAN-D4": -58.9, "LC-ωPBE-D3(BJ)": -51.0, "CCSD(T)": -54.7, "ωB97M-V in C-PCM": -62.5}, {"member": "SiH₂(GeH₃)–H", "ωB97M-V": -49.7, "PBE0-D3(BJ)": -42.6, "r²SCAN-D4": -54.0, "LC-ωPBE-D3(BJ)": -45.7, "CCSD(T)": -48.7, "ωB97M-V in C-PCM": -57.1}, {"member": "SiH(GeH₃)₂–H", "ωB97M-V": -44.1, "PBE0-D3(BJ)": -37.1, "r²SCAN-D4": -49.0, "LC-ωPBE-D3(BJ)": -40.0, "CCSD(T)": -42.7, "ωB97M-V in C-PCM": -51.6}, {"member": "Si(GeH₃)₃–H", "ωB97M-V": -39.4, "PBE0-D3(BJ)": -31.9, "r²SCAN-D4": -43.9, "LC-ωPBE-D3(BJ)": -35.0, "CCSD(T)": -37.6, "ωB97M-V in C-PCM": -46.9}], "agreement": {"margin": 4.0, "all methods": {"on_each_member's_sign": {"agree": 4, "disagree": 0}, "on_each_pair's_order": {"agree": 6, "disagree": 0}}, "PBE0-D3(BJ) against ωB97M-V": {"on_each_member's_sign": {"agree": 4, "disagree": 0}, "on_each_pair's_order": {"agree": 6, "disagree": 0}, "mean_difference": 7.2, "mean_absolute_difference_as_percent_of_the_mean_size": 15.3, "mean_absolute_difference_in_changes_between_members_as_percent_of_their_mean_size": 3.0}, "r²SCAN-D4 against ωB97M-V": {"on_each_member's_sign": {"agree": 4, "disagree": 0}, "on_each_pair's_order": {"agree": 6, "disagree": 0}, "mean_difference": -4.37, "mean_absolute_difference_as_percent_of_the_mean_size": 9.3, "mean_absolute_difference_in_changes_between_members_as_percent_of_their_mean_size": 6.6}, "LC-ωPBE-D3(BJ) against ωB97M-V": {"on_each_member's_sign": {"agree": 4, "disagree": 0}, "on_each_pair's_order": {"agree": 6, "disagree": 0}, "mean_difference": 4.15, "mean_absolute_difference_as_percent_of_the_mean_size": 8.8, "mean_absolute_difference_in_changes_between_members_as_percent_of_their_mean_size": 2.3}, "CCSD(T) against ωB97M-V": {"on_each_member's_sign": {"agree": 4, "disagree": 0}, "on_each_pair's_order": {"agree": 6, "disagree": 0}, "mean_difference": 1.15, "mean_absolute_difference_as_percent_of_the_mean_size": 2.4, "mean_absolute_difference_in_changes_between_members_as_percent_of_their_mean_size": 8.7}, "ωB97M-V in C-PCM against ωB97M-V": {"on_each_member's_sign": {"agree": 4, "disagree": 0}, "on_each_pair's_order": {"agree": 6, "disagree": 0}, "mean_difference": -7.45, "mean_absolute_difference_as_percent_of_the_mean_size": 15.8, "mean_absolute_difference_in_changes_between_members_as_percent_of_their_mean_size": 0.8}}}]}